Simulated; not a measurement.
{"material": "amorphous SiO₂/largely crystalline HfO₂ with an oxide layer of 75% Lu and 25% La", "family": "dipole layers between amorphous silica and largely crystalline hafnia", "design": {"dopant": "La", "codopant": "Lu", "share": 75}, "added_cations_1e14_per_cm2": {"La": 1.81, "Lu": 5.44}, "method": "Learned potentials made this structure. NEP89 quenched the two films, and PET-MAD relaxed them, and then, with every mass set to 25 u, melted the middle of the stack at 5000 K, held it at 3200 K for 4.5 ps, cooled it to 1400 K in 9 ps and then to 100 K, and relaxed it. r²SCAN at 500 eV (PAW, Γ point, dipole correction) then relaxed it for up to 12 steps, towards 0.12 eV/Å. Atoms tagged 0 stayed where the potentials put them, and those tagged 2 moved as one body. The undoped stacks' and crystalline oxides' values were calculated beforehand in the DFT code, with the same PAW files. A threshold shift is the vacuum step of a blank, which is the same stack with a layer of HfO₂, less this stack's.", "check_against_measurements": "This method missed its check: for six elements, differences between mean shifts were 0.32 V off, where 0.25 was allowed and predicting no change gives 0.44. That supports a large change's direction, and not its size. The other quantities are unchecked. No measured shift was compared for Lu.", "limits": "There is no silicon channel, gate metal or fixed charge, and the layer was put at the interface by hand. The potentials have no explicit long-range electrostatics. PET-MAD's energies favour large dipoles more than r²SCAN's do, so it probably exaggerates differences between layers. The slab's free faces can set its gap. The melt's height is fixed by an assumed volume for each oxide, which the added thickness mostly repeats.", "note": "This is one small glass. Its step scatters from glass to glass by 0.6 to 1.2 V, depending on the layer, so only the mean of many is a prediction. A state's shares are as the DFT code divides it among the atoms, and another division would give other shares.", "zero_of_the_shifts": "The blank only adds HfO₂ to HfO₂, which should shift nothing, yet its vacuum step lies 0.26 ± 0.05 V from that of the stack with no layer, for an unknown cause. So the zero of these shifts is unsure by about that much, and those from the blank were mostly more negative than the measured ones.", "threshold_shift_of_all_cells_V": {"mean": -0.294, "standard_error": 0.073, "cells": 128, "mean_from_the_stack_with_no_layer": -0.029}, "r2SCAN": {"vacuum_step_hafnia_less_silica_eV": -1.52, "slab_gap_eV": 4.22, "highest_filled_state_shares": {"O": 0.82, "Si": 0.0, "Hf": 0.03, "Lu": 0.15, "La": 0.0}, "lowest_empty_state_shares": {"O": 0.4, "Si": 0.0, "Hf": 0.59, "Lu": 0.0, "La": 0.01}, "threshold_shift_V": 0.169, "largest_force_left_eV_per_angstrom": 0.64, "dopants": {"La": {"effective_coordination_number": 5.52, "oxygen_bond_angstrom": 2.457, "share_of_its_oxygens_on_Si": 0.33, "share_of_its_oxygens_on_Hf": 0.83}, "Lu": {"effective_coordination_number": 5.12, "oxygen_bond_angstrom": 2.197, "share_of_its_oxygens_on_Si": 0.5, "share_of_its_oxygens_on_Hf": 0.58}}, "Si_O_Si_bridges": 39, "oxygens_on_one_Si": 18, "O_O_bonds": 0}, "structure_from_the_learned_potentials": {"cell_angstrom": [10.5, 10.5, 29.0], "elements": "O O O O Si O O Si O Si O Si O O O O O Si Si O O Si Si Si O Si O O O Si O O O Si Si O O O Si O Si O O Si O Si O O Si O O O O O Si O O O O O O Si O Si Si O O O Si O O Si O O Hf O O O O O Hf O Hf Hf O O O Hf Hf O Hf Hf O O Hf Hf O O O O O O O O O Hf O O Hf Hf O O O O O O O Hf O O O Hf Hf Hf O Hf Hf O O O Hf O O O Hf O O O Hf O Hf O Hf O Lu Lu O Lu O O Lu La O Lu O O O O O O O O La Lu", "tags": "11101010110011101010101001111111010100000111000000000001100111001111000111221212221211212222211111112212122121221211212111211122221221122111212211111111111111111111", "positions_angstrom": [[2.204, 4.6, 12.134], [7.572, 8.264, 9.576], [9.722, 0.039, 11.519], [5.884, 2.443, 5.46], [4.184, 1.299, 10.605], [0.564, 1.267, 5.375], [4.665, 1.945, 12.004], [8.22, 1.629, 8.26], [8.966, 6.188, 9.427], [4.572, 4.211, 14.529], [4.979, 0.571, 7.226], [3.121, 4.092, 7.643], [6.272, 8.954, 11.919], [0.341, 7.323, 10.983], [7.605, 4.373, 15.843], [8.508, 2.124, 5.221], [8.208, 7.178, 11.793], [9.2, 8.319, 5.838], [2.624, 7.274, 8.219], [8.0, 7.351, 5.231], [5.538, 1.053, 9.737], [5.835, 0.018, 8.479], [9.457, 6.456, 10.971], [1.862, 1.843, 8.738], [3.276, 1.653, 5.591], [6.896, 7.75, 10.979], [8.625, 1.9, 9.813], [2.558, 5.558, 8.714], [8.425, 3.585, 13.399], [1.935, 4.813, 13.697], [10.292, 2.563, 11.887], [2.701, 7.978, 9.638], [7.012, 6.582, 7.508], [9.814, 3.86, 12.735], [3.934, 6.487, 6.13], [3.17, 7.852, 12.131], [9.583, 1.3, 7.457], [5.411, 6.386, 5.436], [4.66, 1.943, 6.41], [0.157, 7.94, 5.188], [6.974, 6.236, 5.907], [3.406, 10.422, 10.97], [3.15, 2.175, 9.694], [9.9, 1.478, 10.763], [1.915, 0.639, 7.646], [9.534, 1.0, 5.854], [1.792, 3.168, 7.775], [2.84, 7.321, 5.271], [8.152, 7.243, 8.469], [7.395, 0.229, 8.072], [2.162, 9.77, 5.385], [4.149, 7.168, 7.572], [7.429, 4.682, 5.589], [3.195, 5.057, 6.355], [1.643, 8.293, 5.768], [3.072, 8.815, 15.312], [5.547, 6.922, 10.716], [9.048, 9.944, 5.586], [7.467, 2.858, 7.502], [9.83, 5.067, 11.644], [4.953, 5.459, 13.592], [5.285, 1.435, 13.417], [4.41, 3.12, 7.499], [1.981, 0.748, 6.0], [2.83, 10.378, 14.751], [0.692, 1.429, 9.761], [5.232, 9.134, 8.933], [4.276, 0.361, 14.133], [7.337, 3.072, 5.894], [9.196, 7.953, 7.44], [1.437, 8.235, 7.365], [6.354, 4.895, 16.733], [3.778, 0.762, 19.345], [9.094, 0.516, 17.964], [2.18, 0.533, 23.384], [0.428, 6.932, 23.808], [0.37, 4.324, 13.957], [2.184, 9.78, 21.8], [7.279, 8.555, 20.181], [5.681, 9.787, 21.796], [9.179, 0.534, 23.382], [5.681, 7.26, 21.997], [5.422, 10.274, 19.768], [5.68, 0.537, 23.38], [7.262, 0.664, 19.701], [0.199, 6.555, 16.059], [5.68, 2.01, 21.99], [4.357, 8.665, 10.679], [7.431, 8.374, 22.28], [7.431, 4.492, 23.753], [5.68, 5.786, 23.385], [0.432, 3.119, 22.282], [3.932, 4.491, 23.757], [9.112, 5.858, 17.845], [1.038, 7.959, 14.971], [7.465, 9.736, 16.599], [0.176, 8.844, 19.646], [2.156, 4.1, 18.352], [2.979, 3.878, 14.518], [8.588, 8.535, 17.88], [0.43, 4.489, 23.753], [9.181, 7.255, 21.987], [5.872, 9.29, 17.986], [7.434, 6.934, 23.807], [4.416, 5.964, 19.396], [7.431, 3.124, 22.279], [2.18, 7.252, 21.994], [6.276, 6.444, 17.208], [3.929, 8.372, 22.284], [7.725, 2.141, 18.347], [7.431, 9.742, 23.755], [0.429, 9.739, 23.751], [9.248, 3.305, 18.074], [2.18, 2.002, 21.992], [8.889, 0.002, 15.232], [4.326, 8.54, 20.002], [3.928, 6.932, 23.812], [2.137, 2.422, 19.41], [9.182, 2.006, 21.992], [7.062, 5.864, 19.784], [3.938, 3.294, 20.194], [2.291, 5.663, 19.493], [3.93, 3.123, 22.282], [5.645, 4.368, 19.768], [2.057, 7.168, 18.206], [8.862, 9.718, 19.566], [2.18, 5.783, 23.385], [5.68, 4.538, 21.798], [3.93, 1.682, 23.808], [3.932, 9.741, 23.757], [0.152, 0.76, 16.519], [7.429, 1.684, 23.805], [9.178, 9.783, 21.797], [0.596, 9.115, 16.672], [10.39, 7.332, 18.001], [9.181, 4.532, 21.796], [0.43, 1.681, 23.811], [0.355, 6.098, 19.735], [5.96, 7.328, 19.007], [10.213, 8.444, 13.536], [9.18, 5.785, 23.379], [9.882, 2.394, 15.713], [0.431, 8.369, 22.279], [2.183, 4.531, 21.801], [9.705, 4.533, 16.273], [0.923, 9.29, 11.924], [1.733, 10.103, 13.611], [7.833, 2.238, 14.875], [5.432, 2.815, 14.297], [6.291, 3.746, 17.934], [9.151, 4.754, 19.652], [4.771, 7.603, 14.073], [1.208, 1.058, 18.282], [2.222, 6.25, 11.003], [6.85, 8.758, 14.947], [0.502, 3.116, 20.246], [2.158, 0.779, 15.885], [2.092, 6.388, 14.126], [6.904, 1.231, 16.694], [7.392, 3.239, 20.163], [4.914, 4.674, 16.03], [6.804, 0.866, 13.434], [2.407, 9.475, 18.488], [8.185, 9.545, 13.415]]}, "structure_after_r2SCAN": {"cell_angstrom": [10.5, 10.5, 29.0], "elements": "O O O O Si O O Si O Si O Si O O O O O Si Si O O Si Si Si O Si O O O Si O O O Si Si O O O Si O Si O O Si O Si O O Si O O O O O Si O O O O O O Si O Si Si O O O Si O O Si O O Hf O O O O O Hf O Hf Hf O O O Hf Hf O Hf Hf O O Hf Hf O O O O O O O O O Hf O O Hf Hf O O O O O O O Hf O O O Hf Hf Hf O Hf Hf O O O Hf O O O Hf O O O Hf O Hf O Hf O Lu Lu O Lu O O Lu La O Lu O O O O O O O O La Lu", "tags": "11101010110011101010101001111111010100000111000000000001100111001111000111221212221211212222211111112212122121221211212111211122221221122111212211111111111111111111", "positions_angstrom": [[1.548, 4.483, 12.096], [7.609, 8.212, 9.617], [9.612, -0.153, 11.088], [5.884, 2.443, 5.46], [4.218, 1.287, 10.558], [0.564, 1.267, 5.375], [4.441, 2.078, 11.948], [8.22, 1.629, 8.26], [8.993, 6.088, 9.261], [3.909, 4.184, 14.26], [4.979, 0.571, 7.226], [3.121, 4.092, 7.643], [6.31, 8.74, 11.884], [0.357, 6.789, 11.06], [6.982, 4.446, 15.718], [8.508, 2.124, 5.221], [8.211, 6.851, 11.654], [9.2, 8.319, 5.838], [2.634, 7.209, 8.277], [8.0, 7.351, 5.231], [5.59, 1.092, 9.727], [5.835, 0.018, 8.479], [9.429, 6.05, 10.823], [1.862, 1.843, 8.738], [3.276, 1.653, 5.591], [6.909, 7.527, 10.936], [8.6, 1.951, 9.792], [2.685, 5.46, 8.743], [7.889, 3.344, 13.214], [1.272, 4.798, 13.629], [9.972, 2.207, 12.082], [2.695, 7.8, 9.759], [7.012, 6.582, 7.508], [9.332, 3.59, 12.638], [3.934, 6.487, 6.13], [3.419, 7.738, 12.278], [9.583, 1.3, 7.457], [5.411, 6.386, 5.436], [4.66, 1.943, 6.41], [0.157, 7.94, 5.188], [6.974, 6.236, 5.907], [3.602, 10.371, 10.998], [3.174, 2.112, 9.642], [9.844, 1.386, 10.696], [1.915, 0.639, 7.646], [9.534, 1.0, 5.854], [1.792, 3.168, 7.775], [2.84, 7.321, 5.271], [8.152, 7.243, 8.469], [7.395, 0.229, 8.072], [2.162, 9.77, 5.385], [4.149, 7.168, 7.572], [7.429, 4.682, 5.589], [3.195, 5.057, 6.355], [1.643, 8.293, 5.768], [2.489, 8.838, 15.306], [5.541, 6.776, 10.569], [9.048, 9.944, 5.586], [7.467, 2.858, 7.502], [9.367, 4.562, 11.366], [4.102, 5.241, 13.065], [4.733, 1.437, 13.404], [4.41, 3.12, 7.499], [1.981, 0.748, 6.0], [2.205, 10.271, 14.483], [0.689, 1.587, 9.803], [5.252, 9.137, 8.965], [3.612, 0.436, 14.017], [7.337, 3.072, 5.894], [9.196, 7.953, 7.44], [1.437, 8.235, 7.365], [5.714, 5.017, 16.558], [3.074, 0.889, 19.344], [8.432, 0.632, 17.979], [1.424, 0.651, 23.286], [-0.329, 7.05, 23.711], [-0.289, 4.321, 13.896], [1.427, 9.898, 21.702], [6.514, 8.667, 20.094], [4.924, 9.905, 21.699], [8.423, 0.652, 23.284], [4.924, 7.378, 21.9], [4.718, 10.38, 19.686], [4.924, 0.655, 23.283], [6.544, 0.762, 19.65], [-0.284, 6.522, 16.084], [4.924, 2.128, 21.893], [4.381, 8.582, 10.707], [6.675, 8.492, 22.182], [6.674, 4.61, 23.656], [4.923, 5.904, 23.288], [-0.325, 3.237, 22.184], [3.175, 4.609, 23.659], [8.38, 5.986, 17.716], [0.484, 7.958, 14.987], [6.777, 9.803, 16.611], [-0.558, 8.901, 19.713], [1.39, 4.193, 18.205], [2.339, 3.899, 14.504], [7.914, 8.627, 17.856], [-0.326, 4.607, 23.656], [8.424, 7.373, 21.89], [5.161, 9.366, 17.913], [6.677, 7.052, 23.71], [3.686, 6.073, 19.281], [6.675, 3.242, 22.182], [1.424, 7.37, 21.896], [5.571, 6.548, 17.088], [3.173, 8.49, 22.186], [7.036, 2.214, 18.28], [6.674, 9.86, 23.658], [-0.328, 9.857, 23.653], [8.501, 3.434, 18.012], [1.424, 2.12, 21.895], [8.256, 0.044, 15.297], [3.598, 8.653, 19.937], [3.172, 7.05, 23.714], [1.418, 2.518, 19.263], [8.425, 2.124, 21.895], [6.315, 5.957, 19.672], [3.141, 3.486, 20.082], [1.567, 5.674, 19.462], [3.173, 3.241, 22.184], [4.897, 4.471, 19.637], [1.375, 7.256, 18.261], [8.141, 9.814, 19.526], [1.423, 5.901, 23.288], [4.923, 4.656, 21.701], [3.173, 1.8, 23.71], [3.175, 9.859, 23.66], [-0.5, 0.765, 16.387], [6.673, 1.802, 23.708], [8.421, 9.901, 21.7], [-0.058, 9.098, 16.679], [9.715, 7.395, 17.942], [8.425, 4.65, 21.698], [-0.326, 1.799, 23.714], [-0.374, 6.136, 19.65], [5.218, 7.429, 18.918], [9.56, 8.424, 13.64], [8.424, 5.903, 23.282], [9.226, 2.458, 15.717], [-0.325, 8.487, 22.182], [1.426, 4.649, 21.703], [9.094, 4.594, 16.229], [0.215, 8.812, 11.85], [1.384, 9.65, 13.267], [7.229, 2.276, 14.842], [4.802, 2.805, 14.34], [5.483, 3.882, 17.736], [8.361, 4.897, 19.549], [4.223, 7.384, 14.386], [0.621, 1.13, 18.073], [2.711, 5.944, 11.242], [6.227, 8.737, 15.005], [-0.206, 3.171, 20.137], [1.244, 0.686, 15.36], [1.503, 6.391, 14.025], [6.219, 1.296, 16.661], [6.613, 3.343, 20.039], [4.41, 5.05, 15.554], [6.206, 0.787, 13.536], [1.603, 9.518, 18.739], [7.578, 9.475, 13.533]]}, "run_times": ["melt and quench of 2 cells with the learned potential PET-MAD, 64 runs (164 atoms): 2,063 to 4,478 s each on 4 vCPUs (AMD EPYC, Intel Xeon).", "r²SCAN relaxation, 128 runs (164 atoms): 134 to 1,118 s each on 16 vCPUs (AMD EPYC, Intel Xeon).", "HSE06 single point, 4 runs (164 atoms): 460 to 933 s each on 16 vCPUs (AMD EPYC, Intel Xeon)."]}